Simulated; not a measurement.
{"formula": "Cu2CdSiSe4", "space_group": "I-42m", "property": "Seebeck coefficient against doping and temperature", "of": {"carriers": "electrons"}, "method": {"name": "Boltzmann equation at a constant relaxation time, on r²SCAN's bands with spin–orbit coupling", "program": "The DFT code and BoltzTraP2 26.3.1", "known_error": "In our tests on 18 doped crystals with gaps under 1 eV in r²SCAN, it missed 76 measured coefficients by 24 μV/K in the median, and nine in ten by under 100."}, "notes": ["BoltzTraP2 interpolated the bands from 168 k-points that symmetry leaves distinct, and misses further points near the edges by about 1 meV.", "Each mass is that of one parabolic band with as many electrons and the same conductivity or Seebeck coefficient. Those are of the electrons alone, and count the undoped crystal's own among them.", "The values without an axis are for grains of all orientations side by side.", "While one sign of carrier conducts, the coefficient depends on how the relaxation time changes with energy, and not on its length. The second set of values has scattering in proportion to the density of states, which in doped crystals missed measurements by more, nearly always falling short, and sometimes had the wrong sign.", "Doping only moves the Fermi level in the static crystal's bands, which is crude at 10²¹ per cm³. Phonon drag and polarons are left out, and whether the crystal can be so doped or so heated isn't calculated.", "The remaining notes are on the crystal's structure and ground state.", "r²SCAN puts Cu's and Ag's filled d levels too high, so such a compound's gap is typically 0.6 to 1.1 eV too narrow, and can close."], "caution": "Some of these results are doubtful; see the notes after them.", "structure": {"cell": {"a": 5.733, "c": 10.897}, "sites": [["Cu", "4d", 0, 0.5, 0.25], ["Cd", "2a", 0, 0, 0], ["Si", "2b", 0, 0, 0.5], ["Se", "8i", 0.2229, 0.2229, 0.3687]], "relaxed_in": "r²SCAN", "starting_structure": "a calculated one from the Alexandria database"}, "values": {"net_doping_per_cm3": [1e+18, 1e+19, 1e+20, 1e+21], "seebeck_coefficient_microvolt_per_K": {"300 K": [-219, -77, -24, null], "600 K": [-312, -140, -52, null], "900 K": [-330, -192, -86, null]}, "seebeck_coefficient_with_scattering_by_density_of_states_microvolt_per_K": {"300 K": [-166, -38, -1, null], "600 K": [-249, -83, 0, null], "900 K": [-287, -122, -5, null]}, "seebeck_coefficient_by_axis_microvolt_per_K": {"a": {"300 K": [-220, -77, -24, null], "600 K": [-314, -142, -54, null], "900 K": [-330, -194, -90, null]}, "c": {"300 K": [-218, -75, -22, null], "600 K": [-310, -138, -48, null], "900 K": [-330, -188, -77, null]}}, "conductivity_over_relaxation_time_1e18_per_ohm_m_s": {"300 K": [0.22, 1.9, 12, null], "600 K": [0.2, 1.8, 11, null], "900 K": [0.21, 1.6, 11, null]}, "conductivity_over_relaxation_time_by_axis_1e18_per_ohm_m_s": {"a": {"300 K": [0.22, 1.9, 12, null], "600 K": [0.2, 1.8, 12, null], "900 K": [0.22, 1.6, 11, null]}, "c": {"300 K": [0.23, 1.9, 11, null], "600 K": [0.2, 1.8, 11, null], "900 K": [0.21, 1.6, 10, null]}}, "undoped_seebeck_coefficient_microvolt_per_K": {"600 K": -433, "900 K": -280}, "undoped_seebeck_coefficient_with_scattering_by_density_of_states_microvolt_per_K": {"600 K": -570, "900 K": -359}, "undoped_seebeck_coefficient_by_axis_microvolt_per_K": {"a": {"600 K": -428, "900 K": -275}, "c": {"600 K": -443, "900 K": -291}}, "undoped_conductivity_over_relaxation_time_1e18_per_ohm_m_s": {"600 K": 0.0051, "900 K": 0.1}, "undoped_conductivity_over_relaxation_time_by_axis_1e18_per_ohm_m_s": {"a": {"600 K": 0.005, "900 K": 0.1}, "c": {"600 K": 0.0051, "900 K": 0.099}}, "undoped_carriers_of_each_sign_per_cm3": {"600 K": 2.2e+16, "900 K": 5e+17}, "fermi_level_above_the_conduction_band_bottom_eV": {"300 K": [0.01, 0.13, 0.46, null], "600 K": [-0.05, 0.11, 0.44, null], "900 K": [-0.12, 0.07, 0.42, null]}, "conductivity_mass_in_electron_masses": {"300 K": [0.13, 0.15, 0.24, null], "600 K": [0.14, 0.16, 0.25, null], "900 K": [0.16, 0.17, 0.26, null]}, "seebeck_mass_in_electron_masses": {"300 K": [0.11, 0.12, 0.17, null], "600 K": [0.12, 0.13, 0.19, null], "900 K": [0.13, 0.14, 0.22, null]}, "highest_power_factor_over_relaxation_time_1e10_W_per_m_K2_s": {"300 K": 1.3, "600 K": 3.5, "900 K": 9.9}, "doping_at_that_power_factor_per_cm3": {"300 K": 4e+18, "600 K": 1e+19, "900 K": 1e+20}, "seebeck_coefficient_at_that_power_factor_microvolt_per_K": {"300 K": -130, "600 K": -131, "900 K": -83}, "with_a_coefficient_of_at_least_100_microvolt_per_K": {"highest_power_factor_over_relaxation_time_1e10_W_per_m_K2_s": {"900 K": 7.0}, "doping_at_that_power_factor_per_cm3": {"900 K": 5e+19}, "seebeck_coefficient_at_that_power_factor_microvolt_per_K": {"900 K": -101}}, "gap_of_these_bands_eV": 0.71}, "ground_state": {"method": "r²SCAN", "program": "dft", "energy_above_hull_meV_per_atom": 0, "magnetic_order": "none"}, "notes_on_the_results": {"notes": ["The undoped crystal's own electrons and holes change the coefficient by 10 μV/K or more up to 10¹⁸ per cm³ at 900 K, and the second set's often at heavier doping and lower temperature too. Those values hang on the gap, and on giving electrons and holes the same relaxation time. r²SCAN usually makes a gap too narrow. HSE06 gives these bands a gap of 1.45 eV.", "The bands have a gap of 0.71 eV, against a gap of 0.75 eV without spin–orbit coupling.", "Within 0.3 eV of their bottom, the conduction bands have minima at Γ (one valley).", "The undoped values hang on the gap, and the coefficient above all on the assumption that electrons and holes have the same relaxation time. At 600 K they hold only for a perfect crystal, since a real one's defects can outnumber so few carriers. At 300 K the gap is too wide for the sums to give them.", "A null Seebeck coefficient at one doping is where the Fermi level would lie over 0.5 eV beyond the gap, which wasn't calculated.", "The highest power factor is sought among the dopings of 10¹⁷ to 10²¹ per cm³ that give the coefficient the carriers' own sign, and leave the Fermi level within 0.5 eV of the gap. At 900 K it is still rising at one of those limits. At 900 K its coefficient is under 100 μV/K in size, so the carriers' own conduction of heat would leave a poor thermoelectric."]}, "run_times": {"this_property": ["r²SCAN+SOC single point with band energies, 4 runs (8 atoms, 5×5×5 k-mesh): from 13 s (bands at 16 k-points) to 30 s (bands at 94 k-points) on 16 vCPUs (AMD EPYC), summing to 81 s.", "BoltzTraP2, band interpolation and Boltzmann transport (8 atoms, 12 bands, 168 irreducible k-points): 9 s on 4 vCPUs (AMD EPYC).", "BoltzTraP2, band interpolation and search for valleys (8 atoms, 12 bands, 168 irreducible k-points): 8 s on 4 vCPUs (AMD EPYC).", "Together these used 23 vCPU-minutes."]}}